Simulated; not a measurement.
{"series": "Groups on a site of Se, in monolayer WSe₂", "what_changes": "what is put in", "about": "These values are gathered from the members' own records, and the series may have further members that aren't given here. A pair of members is compared in the methods that have both. The methods disagree on it if two put it in opposite orders, each by more than any stated margin, and it's otherwise too close to tell if one is within that margin. Signs are counted likewise. A percentage is null where the mean size is within the margin. Agreement between methods doesn't show that they're right.", "quantities": [{"quantity": "the neutral defect's formation energy, with every element from its own phase, in eV", "methods_and_checks": ["Plane-wave DFT, of single defects or pairs in free-standing monolayers, in cells of 72 to 252 sites at Γ, with no spin–orbit coupling. Each charge's lowest shape and spin was searched for, and charged cells are corrected to a lone defect. HSE06, r²SCAN+rVV10 and rev-vdW-DF2 are relaxed on their own lattices. The screened hybrid, whose exact exchange follows the sheet's screening, is a single point on HSE06's structure. X_Y is X on a site of Y, v a vacancy, ad an adatom and i an interstitial. The levels missed their lab check, by about 15% of the gap against 12 that were measured on substrates, and ordered those no better than chance. HSE06's type of doping was right in 24 of 26 cases. No formation energy was checked against a measurement."], "members": [{"member": "CH_Se", "note": "A carrier spreads over the cell, so this value depends on the cell's size. In r²SCAN+rVV10 it moves by +0.15 eV from Γ to the zone's boundary.", "HSE06": 2.27, "r²SCAN+rVV10": 2.05, "rev-vdW-DF2": 1.93}, {"member": "CH₂_Se", "HSE06": 1.83, "r²SCAN+rVV10": 1.74, "rev-vdW-DF2": 1.71}, {"member": "NH_Se", "HSE06": -0.05, "rev-vdW-DF2": -0.32}, {"member": "CH₃_Se", "note": "At the charge 0 the same atoms were 0.9 eV lower as another defect, in HSE06, which isn't counted.", "HSE06": 3.16, "r²SCAN+rVV10": 3.04, "rev-vdW-DF2": 3.08}, {"member": "NH₂_Se", "HSE06": 1.45, "r²SCAN+rVV10": 1.11, "rev-vdW-DF2": 1.12}, {"member": "OH_Se", "note": "At the charge 0, r²SCAN+rVV10 has another shape or spin than HSE06, and rev-vdW-DF2 starts from that. In that shape the group has parted.", "HSE06": 0.13, "r²SCAN+rVV10": -0.31, "rev-vdW-DF2": -0.38}, {"member": "NH₃_Se", "note": "At the charge 0 the same atoms were 2.1 eV lower as another defect, in HSE06, which isn't counted.", "HSE06": 2.04, "r²SCAN+rVV10": 1.72, "rev-vdW-DF2": 1.71}, {"member": "OH₂_Se", "note": "At the charge 0 the same atoms were 1.8 eV lower as another defect, in HSE06, which isn't counted.", "HSE06": 0.42, "r²SCAN+rVV10": 0.06, "rev-vdW-DF2": 0.05}, {"member": "CN_Se", "HSE06": 3.59, "r²SCAN+rVV10": 3.22, "rev-vdW-DF2": 3.08}, {"member": "CO_Se", "HSE06": 1.23, "r²SCAN+rVV10": 0.87, "rev-vdW-DF2": 0.67}, {"member": "N₂_Se", "note": "At the charge 0 the same atoms were 0.7 eV lower as another defect, in HSE06, which isn't counted.", "HSE06": 3.59, "r²SCAN+rVV10": 2.99, "rev-vdW-DF2": 2.99}, {"member": "CF_Se", "HSE06": 0.45, "r²SCAN+rVV10": 0.1, "rev-vdW-DF2": 0.02}, {"member": "NO_Se", "note": "At the charge 0, r²SCAN+rVV10 has another shape or spin than HSE06, and rev-vdW-DF2 starts from that. In that shape the group has parted.", "HSE06": 1.54, "r²SCAN+rVV10": 0.87, "rev-vdW-DF2": 0.64}, {"member": "SiH_Se", "HSE06": 2.22, "r²SCAN+rVV10": 2.14, "rev-vdW-DF2": 2.0}, {"member": "O₂_Se", "HSE06": -1.26, "r²SCAN+rVV10": -2.18, "rev-vdW-DF2": -2.34}, {"member": "PH_Se", "HSE06": 0.34, "r²SCAN+rVV10": 0.35, "rev-vdW-DF2": 0.35}, {"member": "SH_Se", "HSE06": 1.1, "rev-vdW-DF2": 0.91}, {"member": "SO_Se", "HSE06": -0.76, "r²SCAN+rVV10": -1.06, "rev-vdW-DF2": -1.11}]}, {"quantity": "the (+1/0) level, in eV above the middle of each method's own gap", "methods_and_checks": ["Plane-wave DFT, of single defects or pairs in free-standing monolayers, in cells of 72 to 252 sites at Γ, with no spin–orbit coupling. Each charge's lowest shape and spin was searched for, and charged cells are corrected to a lone defect. HSE06, r²SCAN+rVV10 and rev-vdW-DF2 are relaxed on their own lattices. The screened hybrid, whose exact exchange follows the sheet's screening, is a single point on HSE06's structure. X_Y is X on a site of Y, v a vacancy, ad an adatom and i an interstitial. The levels missed their lab check, by about 15% of the gap against 12 that were measured on substrates, and ordered those no better than chance. HSE06's type of doping was right in 24 of 26 cases. No formation energy was checked against a measurement."], "members": [{"member": "CH_Se", "note": "No such level was found in or near the gap."}, {"member": "CH₂_Se", "note": "No such level was found in or near the gap."}, {"member": "NH_Se", "note": "No such level was found in or near the gap."}, {"member": "CH₃_Se", "note": "HSE06's gap is 2.08 eV. In HSE06 at the charge +1 the group has parted, so this level includes breaking its bond. At the charge 0 the same atoms were 0.9 eV lower as another defect, in HSE06, which isn't counted.", "HSE06": 0.11, "r²SCAN+rVV10": 0.16, "rev-vdW-DF2": 0.22}, {"member": "NH₂_Se", "note": "HSE06's gap is 2.08 eV.", "HSE06": 0.17, "screened hybrid": 0.2, "r²SCAN+rVV10": 0.2, "rev-vdW-DF2": 0.19}, {"member": "OH_Se", "note": "HSE06's gap is 2.08 eV. At the charge 0, r²SCAN+rVV10 has another shape or spin than HSE06, and rev-vdW-DF2 starts from that. In that shape the group has parted.", "HSE06": 0.41, "screened hybrid": 0.41}, {"member": "NH₃_Se", "note": "HSE06's gap is 2.08 eV. At the charge 0 the same atoms were 2.1 eV lower as another defect, in HSE06, which isn't counted.", "HSE06": -0.5, "screened hybrid": -0.45, "r²SCAN+rVV10": -0.48, "rev-vdW-DF2": -0.61}, {"member": "OH₂_Se", "note": "HSE06's gap is 2.08 eV. At the charge 0 the same atoms were 1.8 eV lower as another defect, in HSE06, which isn't counted.", "HSE06": -0.63, "screened hybrid": -0.55, "r²SCAN+rVV10": -0.58, "rev-vdW-DF2": -0.69}, {"member": "CN_Se", "note": "HSE06's gap is 2.08 eV.", "HSE06": -0.24, "screened hybrid": -0.27, "r²SCAN+rVV10": -0.24, "rev-vdW-DF2": -0.22}, {"member": "CO_Se", "note": "HSE06's gap is 2.08 eV.", "HSE06": -1.24, "screened hybrid": -1.16, "r²SCAN+rVV10": -1.08, "rev-vdW-DF2": -1.05}, {"member": "N₂_Se", "note": "HSE06's gap is 2.08 eV. At the charge 0 the same atoms were 0.7 eV lower as another defect, in HSE06, which isn't counted.", "HSE06": -0.82, "screened hybrid": -0.85, "r²SCAN+rVV10": -0.79, "rev-vdW-DF2": -0.67}, {"member": "CF_Se", "note": "HSE06's gap is 2.08 eV. The defect overlaps its images, so this value depends on the cell's size. In r²SCAN+rVV10 it moves by -0.18 eV from Γ to the zone's boundary.", "HSE06": -1.26, "screened hybrid": -1.21, "r²SCAN+rVV10": -1.11}, {"member": "NO_Se", "note": "HSE06's gap is 2.08 eV. At the charge 0, r²SCAN+rVV10 has another shape or spin than HSE06, and rev-vdW-DF2 starts from that. In that shape the group has parted.", "HSE06": -0.95}, {"member": "SiH_Se", "note": "HSE06's gap is 2.08 eV. The defect overlaps its images, so this value depends on the cell's size. In r²SCAN+rVV10 it moves by -0.18 eV from Γ to the zone's boundary.", "HSE06": -1.24, "screened hybrid": -1.2, "r²SCAN+rVV10": -1.09, "rev-vdW-DF2": -1.04}, {"member": "O₂_Se", "note": "No such level was found in or near the gap."}, {"member": "PH_Se", "note": "No such level was found in or near the gap."}, {"member": "SH_Se", "note": "HSE06's gap is 2.08 eV.", "screened hybrid": 0.24, "r²SCAN+rVV10": 0.23}, {"member": "SO_Se", "note": "No such level was found in or near the gap."}]}, {"quantity": "the (0/-1) level, in eV above the middle of each method's own gap", "methods_and_checks": ["Plane-wave DFT, of single defects or pairs in free-standing monolayers, in cells of 72 to 252 sites at Γ, with no spin–orbit coupling. Each charge's lowest shape and spin was searched for, and charged cells are corrected to a lone defect. HSE06, r²SCAN+rVV10 and rev-vdW-DF2 are relaxed on their own lattices. The screened hybrid, whose exact exchange follows the sheet's screening, is a single point on HSE06's structure. X_Y is X on a site of Y, v a vacancy, ad an adatom and i an interstitial. The levels missed their lab check, by about 15% of the gap against 12 that were measured on substrates, and ordered those no better than chance. HSE06's type of doping was right in 24 of 26 cases. No formation energy was checked against a measurement."], "members": [{"member": "CH_Se", "note": "HSE06's gap is 2.08 eV. A carrier spreads over the cell, so this is a shallow, band-like level whose depth is mostly set by the cell's size, above all in the screened hybrid. In r²SCAN+rVV10 it moves by -0.16 eV from Γ to the zone's boundary.", "HSE06": -0.55, "screened hybrid": -0.5, "r²SCAN+rVV10": -0.42, "rev-vdW-DF2": -0.38}, {"member": "CH₂_Se", "note": "HSE06's gap is 2.08 eV.", "HSE06": 1.17, "screened hybrid": 1.17, "r²SCAN+rVV10": 1.1}, {"member": "NH_Se", "note": "No such level was found in or near the gap."}, {"member": "CH₃_Se", "note": "HSE06's gap is 2.08 eV. At the charge 0 the same atoms were 0.9 eV lower as another defect, in HSE06, which isn't counted.", "HSE06": 0.82, "screened hybrid": 0.81, "r²SCAN+rVV10": 0.76, "rev-vdW-DF2": 0.58}, {"member": "NH₂_Se", "note": "HSE06's gap is 2.08 eV. In HSE06 at the charge 0 the group has parted, so this level includes breaking its bond. At the charge -1, r²SCAN+rVV10 has another shape or spin than HSE06, and rev-vdW-DF2 starts from that. In that shape the group has parted.", "HSE06": 1.02, "screened hybrid": 1.08, "r²SCAN+rVV10": 1.09, "rev-vdW-DF2": 0.91}, {"member": "OH_Se", "note": "HSE06's gap is 2.08 eV. At the charge 0, r²SCAN+rVV10 has another shape or spin than HSE06, and rev-vdW-DF2 starts from that. In that shape the group has parted.", "HSE06": 0.95, "screened hybrid": 0.89}, {"member": "NH₃_Se", "note": "HSE06's gap is 2.08 eV. In HSE06 at the charge 0 the group has parted, so this level includes breaking its bond. At the charge 0 the same atoms were 2.1 eV lower as another defect, in HSE06, which isn't counted. At the charge -1 the same atoms were 0.3 eV lower as another defect, in r²SCAN+rVV10's rough search, which isn't counted.", "HSE06": 0.8, "screened hybrid": 0.8, "r²SCAN+rVV10": 0.85, "rev-vdW-DF2": 0.86}, {"member": "OH₂_Se", "note": "HSE06's gap is 2.08 eV. The defect overlaps its images, so this value depends on the cell's size. In r²SCAN+rVV10 it moves by +0.14 eV from Γ to the zone's boundary. At the charge 0 the same atoms were 1.8 eV lower as another defect, in HSE06, which isn't counted. At the charge -1 the same atoms were 0.3 eV lower as another defect, in r²SCAN+rVV10's rough search, which isn't counted.", "HSE06": 1.12, "screened hybrid": 1.12, "r²SCAN+rVV10": 1.05, "rev-vdW-DF2": 1.01}, {"member": "CN_Se", "note": "HSE06's gap is 2.08 eV.", "HSE06": 0.71, "screened hybrid": 0.65, "r²SCAN+rVV10": 0.68, "rev-vdW-DF2": 0.72}, {"member": "CO_Se", "note": "HSE06's gap is 2.08 eV.", "HSE06": 0.18, "r²SCAN+rVV10": 0.16, "rev-vdW-DF2": 0.17}, {"member": "N₂_Se", "note": "HSE06's gap is 2.08 eV. At the charge -1, r²SCAN+rVV10 has another shape or spin than HSE06, and rev-vdW-DF2 starts from that. At the charge 0 the same atoms were 0.7 eV lower as another defect, in HSE06, which isn't counted. At the charge -1 the same atoms were 0.5 eV lower as another defect, in r²SCAN+rVV10's rough search, which isn't counted.", "HSE06": 0.96, "screened hybrid": 1.1, "r²SCAN+rVV10": 0.99, "rev-vdW-DF2": 0.77}, {"member": "CF_Se", "note": "HSE06's gap is 2.08 eV. In r²SCAN+rVV10 with spin–orbit coupling a carrier spreads over the cell, unlike in HSE06.", "HSE06": -0.49, "screened hybrid": -0.44, "r²SCAN+rVV10": -0.38, "rev-vdW-DF2": -0.35}, {"member": "NO_Se", "note": "HSE06's gap is 2.08 eV. At the charge 0, r²SCAN+rVV10 has another shape or spin than HSE06, and rev-vdW-DF2 starts from that. In that shape the group has parted.", "HSE06": 0.12, "screened hybrid": 0.09}, {"member": "SiH_Se", "note": "HSE06's gap is 2.08 eV. In r²SCAN+rVV10 with spin–orbit coupling a carrier spreads over the cell, unlike in HSE06.", "HSE06": -0.4, "screened hybrid": -0.36, "r²SCAN+rVV10": -0.32, "rev-vdW-DF2": -0.29}, {"member": "O₂_Se", "note": "HSE06's gap is 2.08 eV.", "HSE06": 1.19, "screened hybrid": 1.17, "r²SCAN+rVV10": 1.1, "rev-vdW-DF2": 1.05}, {"member": "PH_Se", "note": "No such level was found in or near the gap."}, {"member": "SH_Se", "note": "HSE06's gap is 2.08 eV.", "HSE06": 1.18, "screened hybrid": 1.17, "r²SCAN+rVV10": 1.1, "rev-vdW-DF2": 0.93}, {"member": "SO_Se", "note": "HSE06's gap is 2.08 eV. At the charge -1 the carrier is lower when spread over the cell in HSE06 and r²SCAN+rVV10, where a higher state that holds it is counted.", "HSE06": 1.33, "screened hybrid": 1.3, "r²SCAN+rVV10": 1.23, "rev-vdW-DF2": 1.12}]}]}